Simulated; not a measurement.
{"formula": "ZnMnP2O7", "space_group": "P-1", "property": "Bader charges", "method": {"name": "r²SCAN+U (U = 1.7 eV on Mn), with Bader's analysis of the density", "program": "our DFT code", "known_error": "In our tests on over 100 crystals, our DFT code's and VASP's mean charges of an element differed by 0.01 e in the median, and by about 0.3 e at most, in perchlorates, where our DFT code's match a calculation with all the electrons."}, "notes": ["Sites are numbered by element in the order of the structure's list, and are given only where an element's atoms differ by 0.05 e or more.", "A Bader charge is not an oxidation state: in a salt it's usually smaller, and in an alloy it also counts how the atoms share the space.", "Our own script averages the atoms' charges, and gives any maximum of the density on a bond between two like atoms of a non-metal or metalloid to those atoms.", "The remaining notes are on the crystal's structure and ground state.", "In our tests on oxides of divalent Mn or Ni, the gap in r²SCAN with a U was mostly too narrow, by up to 1.8 eV.", "r²SCAN+U can choose the wrong magnetic order, or give one to a crystal that really has none."], "caution": "The crystal's structure or ground state is in some doubt; see the notes after the results.", "structure": {"cell": {"a": 5.353, "b": 6.5, "c": 7.444, "alpha": 80.39, "beta": 84.83, "gamma": 72.67}, "sites": [["Zn", "2i", 0.1801, 0.3478, 0.3523], ["Mn", "2i", 0.2011, 0.8436, 0.8408], ["P", "2i", 0.2819, 0.8104, 0.3938], ["P", "2i", 0.2869, 0.315, 0.9135], ["O", "2i", 0.1151, 0.6521, 0.4233], ["O", "2i", 0.1208, 0.0457, 0.3369], ["O", "2i", 0.1317, 0.5404, 0.8268], ["O", "2i", 0.1367, 0.1478, 0.9277], ["O", "2i", 0.4018, 0.3149, 0.0941], ["O", "2i", 0.4602, 0.7553, 0.216], ["O", "2i", 0.4491, 0.7851, 0.5549]], "relaxed_in": "r²SCAN+U (U = 1.7 eV on Mn)", "starting_structure": "a calculated one from the Materials Project"}, "values": {"mean_charges_e": {"Zn": 1.48, "Mn": 1.61, "P": 3.9, "O": -1.55}, "charges_of_unlike_sites_e": {"O1": -1.51, "O2": -1.54, "O3": -1.54, "O4": -1.56, "O5": -1.54, "O6": -1.64, "O7": -1.54}, "mean_basin_volumes_Å3": {"Zn": 9.1, "Mn": 10.7, "P": 2.7, "O": 13.8}}, "ground_state": {"method": "r²SCAN+U", "program": "our DFT code", "energy_above_hull_meV_per_atom": 8, "magnetic_order": "antiferromagnetic"}, "notes_on_the_results": {"notes": ["The remaining notes are on the crystal's structure and ground state.", "The crystal lies 8 meV per atom above another structure of this formula, one from the Materials Project in space group P2_1/c."]}, "run_times": {"this_property": ["Our DFT code, r²SCAN+U single point with Bader charges (44 atoms, 84 k-points, spin-polarised): 1.9 min on 16 vCPUs (AMD EPYC)."]}}